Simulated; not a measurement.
{"series": "Zr on Al's site in Al2O3, at each charge, as a scatterer of heat", "what_changes": "the charge", "about": "These values are gathered from the members' own records, and the series may have further members that aren't given here. A pair of members is compared in the methods that have both. The methods disagree on it if two put it in opposite orders, each by more than any stated margin, and it's otherwise too close to tell if one is within that margin. Signs are counted likewise. A percentage is null where the mean size is within the margin. Agreement between methods doesn't show that they're right.", "quantities": [{"quantity": "the thermal resistivity that 1e20 defects per cm³ add at 300 K, in m K/kW", "methods_and_checks": ["Each value is from VASP's force constants in that method, our T-matrix for one defect, and phono3py's Boltzmann equation, with our own sum over the three lowest branches. HSE06 and PBEsol take part of their force constants from r²SCAN, so the three aren't independent. Scattering by free carriers is left out, and for dopants that give them the measured added resistivity is typically four times r²SCAN's. For other impurities r²SCAN's is typically off by a factor of 1.6, either way. Both missed our pass mark of 1.5. Defects nearly always lower the conductivity, so the tally of signs says little here."], "members": [{"member": "a charge of +1", "r²SCAN": 9.43, "HSE06": 9.3, "PBEsol": 9.8}, {"member": "a charge of 0", "r²SCAN": 11.4, "HSE06": 11.2, "PBEsol": 11.9}], "agreement": {"all methods": {"on_each_member's_sign": {"agree": 2, "disagree": 0}, "on_each_pair's_order": {"agree": 1, "disagree": 0}}, "HSE06 against r²SCAN": {"on_each_member's_sign": {"agree": 2, "disagree": 0}, "on_each_pair's_order": {"agree": 1, "disagree": 0}, "mean_difference": -0.165, "mean_absolute_difference_as_percent_of_the_mean_size": 1.6, "mean_absolute_difference_in_changes_between_members_as_percent_of_their_mean_size": 3.6}, "PBEsol against r²SCAN": {"on_each_member's_sign": {"agree": 2, "disagree": 0}, "on_each_pair's_order": {"agree": 1, "disagree": 0}, "mean_difference": 0.435, "mean_absolute_difference_as_percent_of_the_mean_size": 4.2, "mean_absolute_difference_in_changes_between_members_as_percent_of_their_mean_size": 6.6}}}, {"quantity": "the fall in the conductivity, as a mean over directions, at 300 K with 1e20 defects per cm³, in per cent", "methods_and_checks": ["Each value is from VASP's force constants in that method, our T-matrix for one defect, and phono3py's Boltzmann equation, with our own sum over the three lowest branches. HSE06 and PBEsol take part of their force constants from r²SCAN, so the three aren't independent. Scattering by free carriers is left out, and for dopants that give them the measured added resistivity is typically four times r²SCAN's. For other impurities r²SCAN's is typically off by a factor of 1.6, either way. Both missed our pass mark of 1.5. Defects nearly always lower the conductivity, so the tally of signs says little here."], "members": [{"member": "a charge of +1", "r²SCAN": 26.8, "HSE06": 25.4, "PBEsol": 26.0}, {"member": "a charge of 0", "r²SCAN": 30.7, "HSE06": 29.2, "PBEsol": 30.0}], "agreement": {"margin": 1.0, "all methods": {"on_each_member's_sign": {"agree": 2, "disagree": 0}, "on_each_pair's_order": {"agree": 1, "disagree": 0}}, "HSE06 against r²SCAN": {"on_each_member's_sign": {"agree": 2, "disagree": 0}, "on_each_pair's_order": {"agree": 1, "disagree": 0}, "mean_difference": -1.45, "mean_absolute_difference_as_percent_of_the_mean_size": 5.0, "mean_absolute_difference_in_changes_between_members_as_percent_of_their_mean_size": 2.6}, "PBEsol against r²SCAN": {"on_each_member's_sign": {"agree": 2, "disagree": 0}, "on_each_pair's_order": {"agree": 1, "disagree": 0}, "mean_difference": -0.75, "mean_absolute_difference_as_percent_of_the_mean_size": 2.6, "mean_absolute_difference_in_changes_between_members_as_percent_of_their_mean_size": 2.6}}}, {"quantity": "the guest's mean stiffness against being moved alone, as a change in per cent from that of the atom that it replaces", "methods_and_checks": ["Each value is from VASP's force constants in that method, our T-matrix for one defect, and phono3py's Boltzmann equation, with our own sum over the three lowest branches. HSE06 and PBEsol take part of their force constants from r²SCAN, so the three aren't independent. Scattering by free carriers is left out, and for dopants that give them the measured added resistivity is typically four times r²SCAN's. For other impurities r²SCAN's is typically off by a factor of 1.6, either way. Both missed our pass mark of 1.5."], "members": [{"member": "a charge of +1", "r²SCAN": 45.0, "HSE06": 48.0, "PBEsol": 46.0}, {"member": "a charge of 0", "r²SCAN": 33.0, "HSE06": 36.0, "PBEsol": 34.0}], "agreement": {"margin": 2.0, "all methods": {"on_each_member's_sign": {"agree": 2, "disagree": 0}, "on_each_pair's_order": {"agree": 1, "disagree": 0}}, "HSE06 against r²SCAN": {"on_each_member's_sign": {"agree": 2, "disagree": 0}, "on_each_pair's_order": {"agree": 1, "disagree": 0}, "mean_difference": 3.0, "mean_absolute_difference_as_percent_of_the_mean_size": 7.7, "mean_absolute_difference_in_changes_between_members_as_percent_of_their_mean_size": 0.0}, "PBEsol against r²SCAN": {"on_each_member's_sign": {"agree": 2, "disagree": 0}, "on_each_pair's_order": {"agree": 1, "disagree": 0}, "mean_difference": 1.0, "mean_absolute_difference_as_percent_of_the_mean_size": 2.6, "mean_absolute_difference_in_changes_between_members_as_percent_of_their_mean_size": 0.0}}}]}